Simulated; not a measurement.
{"formula": "CeAg2SnBr8", "space_group": "P2/m", "property": "relaxed structure and formation energy", "method": {"name": "r²SCAN+rVV10", "program": "dft", "known_error": "On compounds with a large volume per atom in our tests, it missed measured formation enthalpies by 0.06 eV per atom and volumes by 1.7% on average. Its competing phases and elements may have used any of our builds. Put on one zero, their energies agreed within 0.13 meV per atom in nine of ten, but about one magnetic run in fifty ended in another state."}, "notes": ["A learned potential took the relaxation's first steps, and DFT finished it. No distortion of lower symmetry was looked for, except any that an order of spins or orbitals brings, so the crystal may be unstable against one.", "The values with spin–orbit coupling rest on a further run, with no atom moved and the spins started along c. All the others leave it out.", "The hull is built from a list of measured and predicted phases of these elements, in the same method. Most of those were relaxed by a learned potential and then loosely by DFT, which in a few left the potential's cell as it was.", "In our tests the cohesive energies of 22 transition metals missed by 0.4 eV per atom on average, and a compound carries its elements' errors in proportion.", "The states at the Fermi level are averaged over about 0.1 eV.", "A label such as Br1 counts that element's sites, in the structure's order.", "Our list of phases has no other structure of this formula, so none was compared.", "r²SCAN leaves the 4f electron of trivalent Ce at the Fermi level, which can make an insulator a metal. A partly filled 4f shell has several states in r²SCAN, and a calculation can end in one that is up to 0.1 eV per atom above the lowest.", "Without a U, r²SCAN+rVV10 can turn an insulating oxide or halide with moments into a metal.", "r²SCAN+rVV10 can give a metal moments that are too large, or that the real one lacks, and can choose the wrong order.", "The moment on Ce is the spin alone, without the orbital moment, which opposes the spin and is usually larger."], "caution": "Some of these results are doubtful; see the notes after them.", "structure": {"cell": {"a": 6.472, "b": 8.454, "c": 6.824, "beta": 93.1}, "sites": [["Ag", "2i", 0, 0.2558, 0], ["Ce", "1g", 0.5, 0, 0.5], ["Sn", "1h", 0.5, 0.5, 0.5], ["Br", "2m", 0.2361, 0, 0.1538], ["Br", "2n", 0.2302, 0.5, 0.168], ["Br", "4o", 0.2584, 0.2515, 0.6616]], "relaxed_in": "r²SCAN+rVV10", "before_relaxation": {"source": "a calculated one from the Alexandria database", "space_group": "P2/m", "cell": {"a": 6.741, "b": 8.628, "c": 7.013, "beta": 94.71}, "sites": [["Ag", "2i", 0, 0.2559, 0], ["Ce", "1g", 0.5, 0, 0.5], ["Sn", "1h", 0.5, 0.5, 0.5], ["Br", "2m", 0.2185, 0, 0.1746], ["Br", "2n", 0.215, 0.5, 0.1696], ["Br", "4o", 0.2828, 0.2388, 0.6674]]}}, "values": {"formation_energy_eV_per_atom": -1.065, "energy_above_hull_meV_per_atom": 74, "cohesive_energy_eV_per_atom": 3.23, "band_gap_eV": 0.0, "states_at_fermi_level_per_eV_per_atom": 0.66, "unenhanced_sommerfeld_coefficient_mJ_per_K2_per_mol_of_atoms": 1.55, "density_g_per_cm3": 4.96, "volume_Å3_per_atom": 31.07, "magnetic_order": "ferromagnetic", "kind_of_order_is_decided_in_this_method": false, "net_moment_μB_per_formula_unit": 0.77, "formation_energy_with_spin_orbit_eV_per_atom": -1.06, "band_gap_with_spin_orbit_eV": 0.0, "states_at_fermi_level_with_spin_orbit_per_eV_per_atom": 0.66, "dimensions_of_bonding": 3, "is_polar": false, "nearest_neighbours_Å": {"Ag–Br": 2.76, "Sn–Br": 2.78, "Ce–Br": 2.84}, "neighbours": {"Ag": "6 Br (2 at 2.76, 2 at 2.82 and 2 at 2.92 Å) [AgBr₆ octahedron, angles 80 to 99°]", "Ce": "6 Br (2 at 2.84 and 4 at 2.89 Å) [CeBr₆ octahedron, angles 85 to 95°]", "Sn": "6 Br (2 at 2.78 and 4 at 2.87 Å) [SnBr₆ octahedron, angles 86 to 94°]", "Br1": "2 Ag at 2.82 Å and 1 Ce at 2.84 Å", "Br2": "2 Ag at 2.76 Å and 1 Sn at 2.78 Å", "Br3": "1 Sn at 2.87 Å, 1 Ce at 2.89 Å and 1 Ag at 2.92 Å"}, "lowest_mixture_of_other_formulas": [{"formula": "Ag2SnBr6", "space_group": "R-3", "share_of_atoms": 0.375, "formation_energy_eV_per_atom": -0.624, "structure_is_from": "our own calculations"}, {"formula": "CeBr3", "space_group": "P6_3/m", "share_of_atoms": 0.333, "formation_energy_eV_per_atom": -2.185, "structure_is_from": "the Materials Project"}, {"formula": "AgBr", "space_group": "Fm-3m", "share_of_atoms": 0.167, "formation_energy_eV_per_atom": -0.436, "structure_is_from": "the Materials Project"}, {"formula": "SnBr2", "space_group": "Pnma", "share_of_atoms": 0.125, "formation_energy_eV_per_atom": -0.832, "structure_is_from": "the Materials Project"}], "energy_above_that_mixture_meV_per_atom": 74}, "notes_on_the_results": {"notes": ["Another state ties with parallel spins, which are shown by convention.", "Through its 6 Br, Ag shares edges with 2 Ag, and corners with 4 Ce and 4 Sn. Through its 6 Br, Ce shares edges with 2 Sn, and corners with 8 Ag. Through its 6 Br, Sn shares edges with 2 Ce, and corners with 8 Ag.", "The formation energy is relative to fcc Ag, fcc Ce, grey Sn and solid Br₂.", "The magnetic order is undecided, since the lowest states are too close to rank with confidence.", "Its Fermi level lies about 0.3 eV below a gap of about 0.6 eV, with 1 hole between them for every 12 atoms."]}, "run_times": {"relaxation_and_ground_state": ["The learned potential PET-MAD, first guess at the structure, which DFT may not use (12 atoms): 11 s on 4 vCPUs (Intel Xeon).", "r²SCAN+rVV10 single point, 2 runs (12 atoms): 22 s (72 k-points, light settings) and 43 s (24 k-points, spin-polarised) on 4 vCPUs (Intel Xeon).", "r²SCAN+rVV10 relaxation (12 atoms, 96 k-points, spin-polarised, 9 steps): 8.0 min on 16 vCPUs (Intel Xeon).", "r²SCAN+rVV10 single point, 20 runs (spin-polarised): from 15 s (12 atoms, 80 k-points, light settings) to 22 min (48 atoms, 24 k-points, light settings) on 16 vCPUs, summing to 57 min.", "r²SCAN+rVV10 single point with band energies, 3 runs (12 atoms, 240 k-points, spin-polarised): from 73 s (bands at 204 k-points) to 2.1 min (bands at 40 k-points) on 16 vCPUs, summing to 5.3 min.", "r²SCAN+rVV10 single point with density of states (12 atoms, 60 k-points, 480-point k-mesh for the density of states, spin-polarised): 1.9 min on 16 vCPUs (Intel Xeon).", "r²SCAN+rVV10+SOC single point with density of states (12 atoms, 60 k-points, 480-point k-mesh for the density of states): 93 s on 16 vCPUs (Intel Xeon).", "Together these used 20 vCPU-hours."]}}